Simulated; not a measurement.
{"formula": "Si2Se3S", "space_group": "Cm", "property": "second-order optical susceptibility", "method": {"name": "r²SCAN perturbation theory to third order, for the electrons at low frequency with the ions held, on the structure from r²SCAN+rVV10", "program": "The DFT code, with our own scripts for the figures over directions", "known_error": "In our tests on 17 crystals with gaps over 1.5 eV in r²SCAN, a main entry was typically 15% from the one measured with infrared light and at worst 3 times it, in NaNO₂, and small entries were far rougher."}, "notes": ["The response has local fields but no excitons, and keeps r²SCAN's own gap, which is about 2.3 eV on its k-mesh, though a mesh can miss the band edges.", "d is half of χ⁽²⁾, in Voigt's notation with x along a, y along b and z normal to both. Symmetry, and Kleinman's at low frequency, gives the entries that aren't listed, and all change sign in the inverted crystal.", "A powder's d is Kurtz and Perry's root mean square over orientations, which ignores phase matching. The largest d is a size, without its sign.", "The remaining notes are on the crystal's structure and ground state.", "The gap in r²SCAN+rVV10 is typically 20 to 30% too narrow, by our tests."], "values": {"powder_d_pm_per_V": 0.96, "largest_d_with_pump_and_harmonic_polarised_alike_pm_per_V": 2.25, "light_polarised_for_that_d": "at θ = 87° from z and φ = 0° from x", "d_pm_per_V": {"d11": -2.24, "d33": 0.15, "d31": -0.14, "d32": -0.06, "d12": -0.01, "d13": 0.0}, "refractive_indices_for_light_polarised": {"at θ = 8° from z and φ = 180° from x": 1.944, "at θ = 82° from z and φ = 0° from x": 2.046, "along b": 2.383}, "miller_ratio_pm_per_V": 0.021}, "structure": {"cell": {"a": 11.293, "b": 5.759, "c": 5.856, "beta": 121.02}, "sites": [["Si", "4b", 0, 0.2467, 0], ["Se", "2a", 0.1249, 0, 0.3472], ["Se", "2a", 0.3727, 0, 0.0863], ["Se", "2a", 0.6225, 0, 0.9012], ["S", "2a", 0.8865, 0, 0.6876]], "relaxed_in": "r²SCAN+rVV10", "starting_structure": "a calculated one from the Open Quantum Materials Database"}, "ground_state": {"method": "r²SCAN+rVV10", "program": "dft", "energy_above_hull_meV_per_atom": 17, "magnetic_order": "none"}, "notes_on_the_results": {"notes": ["Miller's ratio is the powder's d over the cube of the mean linear susceptibility. The run bounds its own numerical error at 0.03 pm/V in an entry of d."]}, "run_times": {"this_property": ["r²SCAN DFPT Raman tensors and χ⁽²⁾ with their ground state (6 atoms, 4×4×4 k-mesh, further k-points of its own for the field's response): 47 s on 16 vCPUs (AMD EPYC)."]}}